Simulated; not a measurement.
{"subject": "ZnO with V on 2.78% of the Zn sites (1.2×10²¹ cm⁻³)", "series": ["Dopants on 2.78% of the Zn sites of ZnO (1.2×10²¹ cm⁻³)", "V on Zn in ZnO"], "host": {"name": "ZnO", "space_group": "P6_3mc", "conventional_vectors_ang": {"a": [3.235, 0.0, 0.0], "b": [-1.618, 2.802, 0.0], "c": [0.0, 0.0, 5.212]}, "about": "Its lattice was relaxed beforehand in our DFT code, with r²SCAN.", "conduction_edge_at": "Γ", "valence_edge_at": "Γ"}, "cell": {"about": "One neutral dopant in a periodic cell with the undoped lattice, so the dopants form an ordered array, all of them substitutional, with no pairs, clusters or compensating defects. It doesn't show whether so much can be dissolved, or how much of it would be active in a real sample. In particular, one neutral dopant can't form a negative DX centre by taking another's electron.", "formula": "Zn35O36V", "nearest_dopants_apart_ang": 9.7, "vectors_ang": [[9.706, 0.0, 0.0], [4.853, 8.406, 0.0], [0.0, 0.0, 10.423]]}, "structure": {"method": "r²SCAN in VASP 6.6.1 (our patched build), on a k-mesh of 3×3×3, through Γ, with our own optimiser. PBEsol first relaxed 7 starts with no symmetry in a cell of 72 atoms: the dopant on its site, with its neighbours moved out or in, with a bond broken in either of two ways, and shaken. r²SCAN then relaxed the lowest few there, each with the symmetry that it nearly had, and the best once more with no symmetry and a bond stretched. That search was repeated in a cell of 32 atoms, where free electrons cost more, and its best form, if new, was tried too. A form with less symmetry is taken only if it's lower by about 0.03 eV. In r²SCAN, a dopant whose valence differs from the replaced atom's began with a moment, and unless one is given lost it, or was lower without it. A hybrid's own relaxation, which wasn't run, might trap a carrier that this leaves free.", "known_error": "The search can miss a lower form for a dopant with two or more spare electrons. ", "site": "Zn site, beside 4 O", "point_group": "3m", "keeps_the_site's_symmetry": true, "dopant's_move_ang": 0.04, "bonds_ang": ["O 1.912", "O 1.912", "O 1.912", "O 1.929"], "moment_bohr_magnetons": 2.06, "the_replaced_atom's_bonds_ang": ["O 1.971", "O 1.971", "O 1.971", "O 1.978"], "atoms_near_the_dopant_ang": ["V 0.000 0.000 0.000", "O -1.581 -0.912 -0.570", "O 0.000 1.825 -0.570", "O 1.581 -0.913 -0.570", "O 0.000 0.000 1.929", "O 0.000 0.000 -3.145", "Zn -1.638 -0.945 -2.600", "Zn 0.000 1.891 -2.600", "Zn 1.637 -0.945 -2.600", "Zn -1.633 -0.943 2.664", "Zn 0.000 1.885 2.664", "Zn 1.633 -0.943 2.664", "Zn 1.643 2.825 0.046", "Zn -1.625 -2.835 0.046", "Zn 3.268 0.010 0.046", "Zn 1.625 -2.835 0.046", "Zn -3.268 0.010 0.046", "Zn -1.643 2.825 0.046", "O 3.228 1.864 -0.597", "O 0.000 -3.728 -0.597", "O -3.228 1.864 -0.597", "O 1.613 2.797 2.011", "O -1.616 -2.796 2.011", "O 3.229 -0.001 2.011", "O 1.615 -2.796 2.011", "O -3.229 -0.001 2.011", "O -1.613 2.797 2.011"]}, "lattice_strain": {"method": "r²SCAN in VASP 6.6.1 (our patched build): the doped cell's stress, less the undoped cell's and corrected for the plane waves' cutoff and the forces left on its atoms, over the host's stiffness. This is the strain that would free the cell, to first order, averaged over the dopant's orientations. It includes the free carriers' own effect. The bands below are at the undoped lattice, and the gap's further change is the undoped host's under this strain, in r²SCAN.", "known_error": "Against measured lattices, for 17 dopants in Si, Ge, diamond, GaAs, GaSb and two oxides, the median error in the strain over the dopants' density was 0.25 Å³, or 9%, with every sign right, which passed our check. In those oxides, Nb's in SrTiO₃ was 1% too large, and Sn's in In₂O₃ 37% too small. It has no layered host.", "mean_linear_strain_percent": 0.172, "by_axis_percent": {"across c": 0.177, "along c": 0.164}, "linear_strain_over_the_dopants'_density_ang3": 1.47, "gap's_further_change_eV": -0.008}, "bands": {"method": "Each method is a self-consistent run in VASP 6.6.1 (our patched build) on the structure above, with a Gaussian smearing of 0.08 eV and no spin–orbit coupling. Our own script unfolds its orbitals by projecting them on the host's Bloch states. A doped cell's band edge is where most of the weight of the host's edge state has gone, so the dopant's own states may lie in the gap beyond it. Where the dopant splits degenerate states, an edge or valley is the mean of those that fold onto one k-point of the cell. Changes are from the same cell with no dopant, and an edge's own shift is against the mean potential at the cores of the host's atoms beyond the dopant's neighbours. A share on an atom is that of the weight within all the atoms' spheres. Carriers count as free where over half of their orbital (or 35%, if that gives a whole number of them) lies on the host's few states nearest the edge, or nearly all on its nearest dozen, and the edge itself holds some. Two filled orbitals that share one such state evenly count as one. The plane waves reach 430 eV, with the PAW files O_GW, V_sv and Zn_GW. The undoped host's Fermi surface for that many carriers comes from fine k-meshes of its primitive cell, in the same method, at 0 K, and gives the rigid bands' values. The unfolded band's shift and slope at one pair of k-points then give the values with the dopant, and those with the same carriers in a uniform background in its place. Those points lie away from the array's Bragg planes, on HSE06's surface for the nearest of 0.5, 1, 2 or 3 carriers in the cell. An ordered array also slows an orbital just by mixing in the host's states that it folds nearby, as a random alloy wouldn't. So the slope is divided by that which the same mixture of up to 14 of the nearest would have in the rigid bands. The Fermi level and the edges keep the array's repulsion between those states, except among nearly level ones, whose mean is taken. The optical mass is ne²/ε₀ωp², with ωp unscreened, so a measured plasma edge lies lower by about √ε∞. It has no enhancement by phonons. None of these functionals has the carriers' dynamical screening, which narrows a real doped crystal's gap, and only the hybrid has part of their exchange. The absorption edge is the lowest vertical transition that the carriers don't block, whether or not it's allowed, with no excitons or band tails. The band that holds no carriers is taken to shift as its edge does. The array folds host states near the conduction edge onto each other, and the dopant's self-consistent potential mixes them. The scattering potential is the root-mean-square matrix element between those that first become nearly level, about 1.05 eV from the edge and 0.60 Å⁻¹ apart, times the cell's volume. Where a second band is nearly level at the same wavevector, the mean includes the element with it too, which may be zero by symmetry. In the Born approximation the rate of scattering between them goes as its square. It isn't a mobility, and says nothing of scattering between other states. It's left out where the dopant mixes them strongly with further levels. Levels are from the doped cell's valence edge, and their ranges are over the k-points that were run. The dopant's own are the states with over a quarter of their weight on it, within the energies that were looked at.", "known_error": "The masses missed our check against measured plasma energies: for 10 pairs of host and dopant, HSE06's median error was 32%, and the meta-GGAs' 19 to 34%. In HSE06, Mo in In₂O₃ got no mass, and counts as a miss. P in Ge was within 1%, Sn in In₂O₃ about 10% too light, C in GaAs 45% too heavy, and Nb in SrTiO₃ 65% too light. Two labs' masses for Al in ZnO themselves differ by a factor of 1.8. The rise of the absorption edge, or of the Fermi level over the valence edge, missed our check: for 10 donors in oxides and GaN, HSE06's was always above the measured one, by a median of 0.24 eV, or 82%, and the meta-GGAs' by 0.23 to 0.29 eV. It had the right order in 39 of the 41 pairs of one lab's samples that differ by over 0.05 eV. The gap's narrowing by carriers missed our check: for Si in β-Ga₂O₃ and Zn in GaAs, HSE06 gave only about 12% of that inferred from measurements, and the meta-GGAs about 5%. Which of a dopant's carriers are bound, and its own levels, weren't checked against measurements, and one dopant in a cell can't be a mixture of charge states. Mo on 6.25% of In₂O₃'s In sites has no free electrons here in HSE06, though measured Mo-doped films have 2 to 5×10²⁰ cm⁻³. In our tests on F in ZnO and Al in Si, a cutoff of 620 eV with finer grids moved the meta-GGAs' change of gap, Fermi level and mass by at most 1%. For Al in 54 atoms of Si, a finer k-mesh moved HSE06's by 3%, 1% and under 1%. The array's shape matters. For 147 dopants in two shapes of cell, scaled to one concentration, r²SCAN's change of gap differed by a median of 0.012 eV (28% of it), and for one in ten by over 0.04 eV, or more than its own size. Between two shapes of cell, for 120 donors and acceptors in r²SCAN, the dopant's effect on the Fermi level differed by a median of 0.006 eV (2% of its depth), and for one in ten by over 0.04 eV (9%). Its effect on the mass differed by under 4% of the mass for nine in ten. ", "HSE06, a screened hybrid": {"k_mesh": "2×2×2, shifted off Γ", "spin": "It was started with a moment, and the array's moments are all parallel. An edge's level is the two spins' mean.", "outcome": "Each dopant gives 1 free electron to the host's conduction band, or 1.2×10²¹ cm⁻³.", "moment_bohr_magnetons": {"in_the_dopant's_sphere": 1.86, "in_its_neighbours'": 0.02}, "undoped_gap_eV": 2.514, "gap_change_eV": -0.075, "conduction_edge": {"shift_eV": -0.114, "weight_kept_percent": 99, "on_the_dopant_percent": 0.9, "minority_spin_over_majority_eV": 0.102}, "valence_edge": {"shift_eV": -0.039, "weight_kept_percent": 87, "on_the_dopant_percent": 0.2, "minority_spin_over_majority_eV": 0.015}, "free_electrons": {"with_the_dopant": {"fermi_level_above_the_conduction_edge_eV": 1.174, "fermi_level_above_the_valence_edge_eV": 3.614, "absorption_edge's_rise_eV": 1.226, "optical_mass_in_electron_masses": 0.445, "unscreened_plasma_energy_eV": 1.91}, "undoped_in_a_uniform_background": {"gap_change_eV": -0.136, "fermi_level_above_the_conduction_edge_eV": 1.214, "absorption_edge's_rise_eV": 1.219, "optical_mass_in_electron_masses": 0.437, "unscreened_plasma_energy_eV": 1.93}, "undoped_with_rigid_bands": {"fermi_level_above_the_conduction_edge_eV": 1.175, "absorption_edge's_rise_eV": 1.316, "optical_mass_in_electron_masses": 0.447, "optical_mass_by_axis": {"across c": 0.453, "along c": 0.435}, "unscreened_plasma_energy_eV": 1.9, "states_at_the_fermi_level_per_eV_cm3": 1.9e+21}}, "band_at_the_fermi_surface": {"slope_over_the_undoped_band's": 1.0, "with_only_the_seven_nearest_put_down_to_the_array": 1.0, "with_the_array's_own_slowing": 1.0, "weight_kept_percent": 97, "on_the_dopant_percent": 1.9, "mostly_in_its_shell": "d", "on_the_replaced_atom_when_undoped_percent": 1.3}, "scattering_potential_for_electrons_eV_ang3": 15.0, "impurity_bands_in_the_gap": [{"spin": "majority", "mean_eV": 0.88, "range_eV": [0.85, 0.9], "filled_percent": 100, "on_the_dopant_percent": 74, "on_its_neighbours_percent": 16, "can_hold_electrons": 2}], "dopant's_own_levels": [{"shell": "d", "lies": "in the gap", "spin": "majority", "mean_eV": 0.88, "range_eV": [0.85, 0.9], "filled_percent": 100, "on_the_dopant_percent": 74}, {"shell": "d", "lies": "in the conduction band", "spin": "majority", "mean_eV": 5.2, "range_eV": [4.99, 5.41], "filled_percent": 0, "on_the_dopant_percent": 60}], "energies_looked_at_eV": [-1.0, 5.9]}, "r²SCAN, a meta-GGA": {"k_mesh": "4×4×4, shifted off Γ", "spin": "It was started with a moment, and the array's moments are all parallel. An edge's level is the two spins' mean.", "outcome": "Each dopant gives 1 free electron to the host's conduction band, or 1.2×10²¹ cm⁻³.", "moment_bohr_magnetons": {"cell": 2.03, "in_the_dopant's_sphere": 1.84, "in_its_neighbours'": 0.02}, "undoped_gap_eV": 1.232, "gap_change_eV": 0.037, "conduction_edge": {"shift_eV": 0.003, "weight_kept_percent": 99, "on_the_dopant_percent": 0.9, "minority_spin_over_majority_eV": 0.016}, "valence_edge": {"shift_eV": -0.034, "weight_kept_percent": 87, "on_the_dopant_percent": 0.2, "minority_spin_over_majority_eV": 0.003}, "free_electrons": {"with_the_dopant": {"fermi_level_above_the_conduction_edge_eV": 1.174, "fermi_level_above_the_valence_edge_eV": 2.443, "absorption_edge's_rise_eV": 1.342, "optical_mass_in_electron_masses": 0.479, "unscreened_plasma_energy_eV": 1.84}, "undoped_in_a_uniform_background": {"gap_change_eV": -0.025, "fermi_level_above_the_conduction_edge_eV": 1.222, "absorption_edge's_rise_eV": 1.332, "optical_mass_in_electron_masses": 0.469, "unscreened_plasma_energy_eV": 1.86}, "undoped_with_rigid_bands": {"fermi_level_above_the_conduction_edge_eV": 1.216, "absorption_edge's_rise_eV": 1.35, "optical_mass_in_electron_masses": 0.47, "optical_mass_by_axis": {"across c": 0.477, "along c": 0.457}, "unscreened_plasma_energy_eV": 1.86, "states_at_the_fermi_level_per_eV_cm3": 2e+21}, "rigid_bands'_change_with_spin_orbit_coupling": {"fermi_level's_depth_eV": 0.001, "optical_mass_percent": 0}}, "band_at_the_fermi_surface": {"slope_over_the_undoped_band's": 0.98, "with_only_the_seven_nearest_put_down_to_the_array": 0.98, "with_the_array's_own_slowing": 0.98, "weight_kept_percent": 96, "on_the_dopant_percent": 2.5, "mostly_in_its_shell": "d", "on_the_replaced_atom_when_undoped_percent": 1.2}, "scattering_potential_for_electrons_eV_ang3": 24.0, "dopant's_own_levels": [{"shell": "d", "lies": "in the conduction band", "spin": "majority", "mean_eV": 1.4, "range_eV": [1.38, 1.42], "filled_percent": 100, "on_the_dopant_percent": 81}, {"shell": "d", "lies": "in the conduction band", "spin": "majority", "mean_eV": 3.68, "range_eV": [3.28, 3.96], "filled_percent": 0, "on_the_dopant_percent": 63}, {"shell": "d", "lies": "in the conduction band", "spin": "minority", "mean_eV": 4.64, "range_eV": [4.11, 5.13], "filled_percent": 0, "on_the_dopant_percent": 64}], "energies_looked_at_eV": [-1.0, 4.8]}, "TASK, a meta-GGA made for band gaps": {"k_mesh": "4×4×4, shifted off Γ", "spin": "It was started with a moment, and the array's moments are all parallel. An edge's level is the two spins' mean.", "outcome": "Each dopant gives 1 free electron to the host's conduction band, or 1.2×10²¹ cm⁻³.", "moment_bohr_magnetons": {"cell": 2.09, "in_the_dopant's_sphere": 1.99, "in_its_neighbours'": -0.11}, "undoped_gap_eV": 2.069, "gap_change_eV": 0.005, "conduction_edge": {"shift_eV": -0.026, "weight_kept_percent": 99, "on_the_dopant_percent": 0.8, "minority_spin_over_majority_eV": 0.036}, "valence_edge": {"shift_eV": -0.031, "weight_kept_percent": 86, "on_the_dopant_percent": 0.2, "minority_spin_over_majority_eV": 0.003}, "free_electrons": {"with_the_dopant": {"fermi_level_above_the_conduction_edge_eV": 1.087, "fermi_level_above_the_valence_edge_eV": 3.16, "absorption_edge's_rise_eV": 1.222, "optical_mass_in_electron_masses": 0.495, "unscreened_plasma_energy_eV": 1.81}, "undoped_in_a_uniform_background": {"gap_change_eV": -0.068, "fermi_level_above_the_conduction_edge_eV": 1.15, "absorption_edge's_rise_eV": 1.22, "optical_mass_in_electron_masses": 0.458, "unscreened_plasma_energy_eV": 1.88}, "undoped_with_rigid_bands": {"fermi_level_above_the_conduction_edge_eV": 1.139, "absorption_edge's_rise_eV": 1.277, "optical_mass_in_electron_masses": 0.46, "optical_mass_by_axis": {"across c": 0.467, "along c": 0.446}, "unscreened_plasma_energy_eV": 1.88, "states_at_the_fermi_level_per_eV_cm3": 2e+21}}, "band_at_the_fermi_surface": {"slope_over_the_undoped_band's": 0.93, "with_only_the_seven_nearest_put_down_to_the_array": 0.93, "with_the_array's_own_slowing": 0.93, "weight_kept_percent": 89, "on_the_dopant_percent": 7.8, "mostly_in_its_shell": "d", "on_the_replaced_atom_when_undoped_percent": 1.2}, "scattering_potential_for_electrons_eV_ang3": 30.0, "impurity_bands_in_the_gap": [{"spin": "majority", "mean_eV": 1.6, "range_eV": [1.59, 1.62], "filled_percent": 100, "on_the_dopant_percent": 81, "on_its_neighbours_percent": 12, "can_hold_electrons": 2}], "dopant's_own_levels": [{"shell": "d", "lies": "in the gap", "spin": "majority", "mean_eV": 1.6, "range_eV": [1.59, 1.62], "filled_percent": 100, "on_the_dopant_percent": 81}, {"shell": "d", "lies": "in the conduction band", "spin": "majority", "mean_eV": 3.7, "range_eV": [3.55, 3.94], "filled_percent": 0, "on_the_dopant_percent": 72}, {"shell": "d", "lies": "in the conduction band", "spin": "minority", "mean_eV": 5.34, "range_eV": [4.93, 5.62], "filled_percent": 0, "on_the_dopant_percent": 71}], "energies_looked_at_eV": [-1.0, 5.6]}, "LAK, a meta-GGA made for gaps and bonding": {"k_mesh": "4×4×4, shifted off Γ", "spin": "It was started with a moment, and the array's moments are all parallel. An edge's level is the two spins' mean.", "outcome": "Each dopant gives 1 free electron to the host's conduction band, or 1.2×10²¹ cm⁻³.", "moment_bohr_magnetons": {"cell": 2.03, "in_the_dopant's_sphere": 1.84, "in_its_neighbours'": 0.03}, "undoped_gap_eV": 1.465, "gap_change_eV": 0.044, "conduction_edge": {"shift_eV": 0.011, "weight_kept_percent": 99, "on_the_dopant_percent": 1.0, "minority_spin_over_majority_eV": 0.015}, "valence_edge": {"shift_eV": -0.033, "weight_kept_percent": 87, "on_the_dopant_percent": 0.2, "minority_spin_over_majority_eV": 0.003}, "free_electrons": {"with_the_dopant": {"fermi_level_above_the_conduction_edge_eV": 1.14, "fermi_level_above_the_valence_edge_eV": 2.648, "absorption_edge's_rise_eV": 1.314, "optical_mass_in_electron_masses": 0.48, "unscreened_plasma_energy_eV": 1.84}, "undoped_in_a_uniform_background": {"gap_change_eV": -0.009, "fermi_level_above_the_conduction_edge_eV": 1.185, "absorption_edge's_rise_eV": 1.309, "optical_mass_in_electron_masses": 0.469, "unscreened_plasma_energy_eV": 1.86}, "undoped_with_rigid_bands": {"fermi_level_above_the_conduction_edge_eV": 1.181, "absorption_edge's_rise_eV": 1.315, "optical_mass_in_electron_masses": 0.469, "optical_mass_by_axis": {"across c": 0.475, "along c": 0.458}, "unscreened_plasma_energy_eV": 1.86, "states_at_the_fermi_level_per_eV_cm3": 2e+21}}, "band_at_the_fermi_surface": {"slope_over_the_undoped_band's": 0.98, "with_only_the_seven_nearest_put_down_to_the_array": 0.98, "with_the_array's_own_slowing": 0.98, "weight_kept_percent": 96, "on_the_dopant_percent": 2.7, "mostly_in_its_shell": "d", "on_the_replaced_atom_when_undoped_percent": 1.2}, "scattering_potential_for_electrons_eV_ang3": 20.0, "impurity_bands_in_the_gap": [{"spin": "majority", "mean_eV": 1.28, "range_eV": [1.27, 1.3], "filled_percent": 100, "on_the_dopant_percent": 80, "on_its_neighbours_percent": 13, "can_hold_electrons": 2}], "dopant's_own_levels": [{"shell": "d", "lies": "in the gap", "spin": "majority", "mean_eV": 1.28, "range_eV": [1.27, 1.3], "filled_percent": 100, "on_the_dopant_percent": 80}, {"shell": "d", "lies": "in the conduction band", "spin": "majority", "mean_eV": 3.79, "range_eV": [3.46, 4.13], "filled_percent": 0, "on_the_dopant_percent": 64}, {"shell": "d", "lies": "in the conduction band", "spin": "minority", "mean_eV": 4.78, "range_eV": [4.32, 5.35], "filled_percent": 0, "on_the_dopant_percent": 66}], "energies_looked_at_eV": [-1.0, 5.0]}}, "run_times": ["PBEsol relaxation of a doped cell in VASP, 7 runs (72 atoms): 514 to 1,598 s each on 16 vCPUs (AMD EPYC).", "r²SCAN relaxation of a doped cell in VASP, 4 runs (32 to 72 atoms): 1,726 to 5,209 s each on 32 vCPUs (AMD EPYC, Intel Xeon).", "PBEsol relaxation of a doped cell in VASP, 7 runs (32 atoms): 168 to 386 s each on 8 vCPUs (AMD EPYC).", "r²SCAN relaxation of a doped cell in VASP, 2 runs (32 atoms): 788 to 1,592 s each on 16 vCPUs (AMD EPYC, Intel Xeon).", "r²SCAN stress of the doped cell in VASP (72 atoms): 1,735 s on 32 vCPUs (Intel Xeon).", "r²SCAN stress of the undoped cell in VASP (72 atoms): 1,327 s on 16 vCPUs (AMD EPYC).", "r²SCAN bands of the doped cell in VASP (72 atoms): 1,736 s on 32 vCPUs (AMD EPYC).", "r²SCAN bands of the undoped cell in VASP (72 atoms): 397 s on 32 vCPUs (AMD EPYC).", "r²SCAN bands of the undoped cell with carriers in a uniform background in VASP (72 atoms): 631 s on 32 vCPUs (AMD EPYC).", "TASK bands of the doped cell in VASP (72 atoms): 2,359 s on 32 vCPUs (AMD EPYC).", "TASK bands of the undoped cell in VASP (72 atoms): 701 s on 32 vCPUs (AMD EPYC).", "TASK bands of the undoped cell with carriers in a uniform background in VASP (72 atoms): 795 s on 32 vCPUs (AMD EPYC).", "LAK bands of the doped cell in VASP (72 atoms): 1,517 s on 32 vCPUs (Intel Xeon).", "LAK bands of the undoped cell in VASP (72 atoms): 556 s on 32 vCPUs (AMD EPYC).", "LAK bands of the undoped cell with carriers in a uniform background in VASP (72 atoms): 616 s on 32 vCPUs (AMD EPYC).", "HSE06 bands of the doped cell in VASP (72 atoms): 8,534 s on 32 vCPUs (Intel Xeon).", "HSE06 bands of the undoped cell in VASP (72 atoms): 3,887 s on 32 vCPUs (Intel Xeon).", "HSE06 bands of the undoped cell with carriers in a uniform background in VASP (72 atoms): 5,022 s on 32 vCPUs (AMD EPYC)."]}